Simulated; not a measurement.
{"material": "amorphous SiO₂/largely crystalline HfO₂ with an oxide layer of 50% Al and 50% Sc", "family": "dipole layers between amorphous silica and largely crystalline hafnia", "design": {"dopant": "Sc", "codopant": "Al", "share": 50}, "added_cations_1e14_per_cm2": {"Al": 3.63, "Sc": 3.63}, "method": "Learned potentials made this structure. NEP89 quenched the two films, and PET-MAD relaxed them, and then, with every mass set to 25 u, melted the middle of the stack at 5000 K, held it at 3200 K for 4.5 ps, cooled it to 1400 K in 9 ps and then to 100 K, and relaxed it. r²SCAN at 500 eV (PAW, Γ point, dipole correction) then relaxed it for up to 12 steps, towards 0.12 eV/Å. Atoms tagged 0 stayed where the potentials put them, and those tagged 2 moved as one body. The undoped stacks' and crystalline oxides' values were calculated beforehand in the DFT code, with the same PAW files. A threshold shift is the vacuum step of a blank, which is the same stack with a layer of HfO₂, less this stack's.", "check_against_measurements": "This method missed its check: for six elements, differences between mean shifts were 0.32 V off, where 0.25 was allowed and predicting no change gives 0.44. That supports a large change's direction, and not its size. The other quantities are unchecked. Measured with Al alone, in other stacks: +40 mV for each 10¹⁴/cm² (Suarez-Segovia et al., IEEE Electron Device Letters), and +0.12 V for 0.56 nm of its oxide (Zheng et al., IEEE Transactions on Electron Devices, 2022). Measured with Sc alone, in other stacks: −0.05 V for a whole film of its oxide, with fixed charge taken out (Adachi et al., ECS Transactions 11(4), 157, 2007).", "limits": "There is no silicon channel, gate metal or fixed charge, and the layer was put at the interface by hand. The potentials have no explicit long-range electrostatics. PET-MAD's energies favour large dipoles more than r²SCAN's do, so it probably exaggerates differences between layers. The slab's free faces can set its gap. The melt's height is fixed by an assumed volume for each oxide, which the added thickness mostly repeats.", "note": "This is one small glass. Its step scatters from glass to glass by 0.6 to 1.2 V, depending on the layer, so only the mean of many is a prediction. A state's shares are as the DFT code divides it among the atoms, and another division would give other shares.", "zero_of_the_shifts": "The blank only adds HfO₂ to HfO₂, which should shift nothing, yet its vacuum step lies 0.26 ± 0.05 V from that of the stack with no layer, for an unknown cause. So the zero of these shifts is unsure by about that much, and those from the blank were mostly more negative than the measured ones. This layer's mean shift is negative from the blank and positive from the stack with no layer, so the calculation doesn't show which way it moves a threshold.", "threshold_shift_of_all_cells_V": {"mean": -0.108, "standard_error": 0.071, "cells": 127, "mean_from_the_stack_with_no_layer": 0.156}, "r2SCAN": {"vacuum_step_hafnia_less_silica_eV": -1.74, "slab_gap_eV": 4.224, "highest_filled_state_shares": {"O": 0.95, "Si": 0.02, "Hf": 0.02, "Sc": 0.01, "Al": 0.01}, "lowest_empty_state_shares": {"O": 0.4, "Si": 0.0, "Hf": 0.6, "Sc": 0.0, "Al": 0.0}, "threshold_shift_V": 0.114, "largest_force_left_eV_per_angstrom": 0.105, "dopants": {"Al": {"effective_coordination_number": 3.93, "oxygen_bond_angstrom": 1.785, "share_of_its_oxygens_on_Si": 0.54, "share_of_its_oxygens_on_Hf": 0.38}, "Sc": {"effective_coordination_number": 4.81, "oxygen_bond_angstrom": 2.087, "share_of_its_oxygens_on_Si": 0.31, "share_of_its_oxygens_on_Hf": 0.56}}, "Si_O_Si_bridges": 42, "oxygens_on_one_Si": 12, "O_O_bonds": 0}, "structure_from_the_learned_potentials": {"cell_angstrom": [10.5, 10.5, 29.0], "elements": "O Si O O O O O O O O O O O Si Si Si O O Si Si O O O O Si Si O Si Si O Si O Si O O O O Si O Si Si O O O Si O O O O O Si O O O O O O O Si O Si O Si O O Si Si Si Si O O O O Hf O O O Hf O O O Hf O O Hf O O Hf Hf O O Hf O O O O Hf O O O O Hf Hf O Hf O Hf Hf O Hf O O O Hf O O Hf O O Hf O O O Hf Hf O Hf O O O O Hf Hf O O Hf O O O O O Hf O O O Sc Al Sc Al O O O Al Al O O O O Sc O O O Sc O", "tags": "10011000111011110011001000001110011011000111110101101001111000011100110012112122211122112221111112212122222121121222112122112111221221122111222111111111111111111111", "positions_angstrom": [[7.605, 9.708, 15.129], [8.002, 7.991, 6.352], [7.133, 3.147, 7.723], [7.801, 6.672, 9.804], [1.177, 4.797, 10.702], [8.863, 3.274, 5.816], [6.727, 7.056, 5.966], [1.797, 2.548, 8.802], [9.029, 8.648, 13.07], [5.651, 4.526, 14.708], [3.568, 5.646, 11.406], [3.029, 1.208, 6.888], [0.132, 2.439, 10.84], [5.455, 9.687, 12.533], [0.67, 3.662, 11.776], [2.985, 9.318, 14.504], [7.755, 9.486, 5.691], [6.931, 1.698, 5.467], [4.67, 4.419, 11.144], [1.774, 10.189, 10.814], [6.109, 5.636, 8.099], [7.339, 0.576, 7.827], [10.083, 4.016, 12.863], [2.779, 5.827, 8.704], [5.842, 5.8, 6.512], [6.678, 1.872, 8.594], [9.803, 2.257, 8.271], [6.895, 0.259, 6.268], [4.269, 8.874, 9.814], [2.173, 2.247, 17.936], [7.752, 8.476, 14.098], [10.271, 7.116, 8.484], [10.006, 3.238, 6.953], [0.592, 9.727, 11.84], [4.862, 3.162, 12.136], [5.298, 10.439, 6.27], [6.022, 5.135, 10.668], [7.388, 1.42, 11.743], [10.113, 4.796, 7.399], [2.876, 5.554, 7.104], [8.895, 7.682, 9.142], [7.036, 1.886, 10.198], [7.631, 2.612, 12.833], [5.196, 9.549, 10.95], [9.491, 9.469, 11.741], [1.806, 10.46, 14.225], [8.03, 8.326, 7.937], [3.695, 3.775, 9.978], [1.516, 6.285, 6.519], [4.112, 9.73, 13.393], [0.811, 0.69, 15.256], [4.183, 9.732, 8.436], [8.611, 0.353, 11.681], [0.881, 2.665, 6.304], [4.234, 6.1, 6.381], [9.251, 8.69, 10.341], [0.683, 7.073, 16.25], [2.716, 8.91, 10.362], [2.667, 5.07, 10.128], [3.01, 3.944, 6.911], [10.464, 6.344, 7.06], [6.355, 4.455, 5.696], [4.367, 0.51, 7.474], [1.998, 3.195, 12.698], [0.878, 0.285, 9.546], [6.242, 6.307, 9.554], [2.219, 2.569, 7.222], [7.271, 3.165, 6.111], [0.459, 1.845, 9.372], [5.078, 7.466, 9.58], [9.401, 7.14, 6.054], [5.075, 1.674, 8.376], [3.708, 10.239, 19.075], [9.191, 10.223, 23.106], [3.59, 9.556, 15.998], [3.794, 2.233, 14.182], [5.69, 8.759, 21.712], [9.085, 6.19, 19.423], [2.191, 0.982, 21.526], [2.191, 3.508, 21.714], [7.441, 1.016, 23.481], [7.427, 8.886, 18.275], [0.385, 2.115, 19.938], [9.998, 5.115, 18.068], [7.44, 7.641, 22.002], [3.939, 6.267, 23.473], [2.283, 4.799, 15.317], [3.803, 3.516, 18.415], [2.191, 10.224, 23.107], [3.942, 9.075, 23.533], [9.189, 0.977, 21.522], [5.598, 0.79, 19.328], [7.436, 2.181, 19.705], [7.466, 4.868, 19.376], [0.398, 10.129, 19.175], [7.429, 7.431, 19.875], [7.289, 3.42, 17.822], [3.941, 1.017, 23.477], [2.191, 8.757, 21.715], [2.501, 7.807, 14.324], [5.691, 6.233, 21.52], [2.36, 6.34, 19.406], [3.94, 2.392, 22.006], [9.19, 3.502, 21.717], [5.691, 4.976, 23.102], [7.438, 3.827, 23.532], [3.939, 7.643, 22.004], [0.535, 3.581, 17.25], [7.44, 9.075, 23.529], [4.162, 8.61, 17.617], [3.906, 2.153, 19.927], [0.442, 3.824, 23.532], [7.636, 5.046, 16.683], [5.692, 10.226, 23.106], [9.192, 8.754, 21.714], [0.438, 6.265, 23.482], [9.178, 1.03, 19.314], [2.23, 8.033, 18.21], [9.194, 6.226, 21.521], [2.039, 0.865, 19.412], [2.185, 6.231, 21.523], [3.941, 3.826, 23.532], [7.446, 2.206, 15.672], [0.436, 8.623, 17.649], [0.44, 7.637, 22.007], [4.109, 7.441, 19.767], [5.711, 6.038, 19.374], [1.294, 2.254, 15.483], [0.441, 9.074, 23.533], [7.44, 6.268, 23.473], [5.525, 2.269, 17.935], [2.19, 4.975, 23.105], [7.44, 2.389, 22.007], [0.436, 7.114, 19.836], [3.975, 4.932, 19.824], [0.441, 2.389, 22.006], [5.69, 3.509, 21.711], [9.079, 7.636, 17.836], [5.992, 7.399, 17.774], [9.302, 2.527, 17.822], [5.693, 0.983, 21.525], [9.191, 4.974, 23.106], [0.438, 1.014, 23.477], [5.805, 9.942, 17.779], [3.88, 6.833, 16.477], [9.121, 3.016, 14.261], [8.279, 0.614, 15.871], [5.839, 2.767, 14.128], [3.413, 2.072, 12.414], [9.983, 4.229, 15.625], [8.638, 10.447, 17.507], [6.122, 0.698, 12.572], [2.397, 3.296, 14.518], [2.336, 6.557, 15.558], [5.374, 4.732, 17.735], [6.435, 8.536, 13.105], [0.735, 10.204, 16.521], [7.448, 10.168, 19.763], [9.294, 6.073, 16.143], [2.082, 4.776, 18.15], [2.752, 0.837, 11.411], [7.817, 7.1, 14.976], [5.869, 5.917, 16.027], [9.735, 1.03, 14.836]]}, "structure_after_r2SCAN": {"cell_angstrom": [10.5, 10.5, 29.0], "elements": "O Si O O O O O O O O O O O Si Si Si O O Si Si O O O O Si Si O Si Si O Si O Si O O O O Si O Si Si O O O Si O O O O O Si O O O O O O O Si O Si O Si O O Si Si Si Si O O O O Hf O O O Hf O O O Hf O O Hf O O Hf Hf O O Hf O O O O Hf O O O O Hf Hf O Hf O Hf Hf O Hf O O O Hf O O Hf O O Hf O O O Hf Hf O Hf O O O O Hf Hf O O Hf O O O O O Hf O O O Sc Al Sc Al O O O Al Al O O O O Sc O O O Sc O", "tags": "10011000111011110011001000001110011011000111110101101001111000011100110012112122211122112221111112212122222121121222112122112111221221122111222111111111111111111111", "positions_angstrom": [[7.569, 9.751, 14.996], [8.002, 7.991, 6.352], [7.133, 3.147, 7.723], [7.822, 6.663, 9.813], [1.194, 4.759, 10.581], [8.863, 3.274, 5.816], [6.727, 7.056, 5.966], [1.797, 2.548, 8.802], [9.05, 8.712, 12.99], [5.629, 4.593, 14.482], [3.584, 5.566, 11.396], [3.029, 1.208, 6.888], [0.145, 2.376, 10.806], [5.495, 9.76, 12.4], [0.692, 3.646, 11.657], [2.967, 9.438, 14.276], [7.755, 9.486, 5.691], [6.931, 1.698, 5.467], [4.702, 4.371, 11.078], [1.805, 10.17, 10.717], [6.109, 5.636, 8.099], [7.339, 0.576, 7.827], [10.106, 4.083, 12.703], [2.779, 5.827, 8.704], [5.842, 5.8, 6.512], [6.678, 1.872, 8.594], [9.803, 2.257, 8.271], [6.895, 0.259, 6.268], [4.302, 8.868, 9.788], [2.25, 2.4, 17.561], [7.732, 8.54, 13.94], [10.271, 7.116, 8.484], [10.006, 3.238, 6.953], [0.631, 9.711, 11.75], [4.883, 3.076, 12.016], [5.298, 10.439, 6.27], [6.054, 5.112, 10.659], [7.458, 1.469, 11.69], [10.113, 4.796, 7.399], [2.876, 5.554, 7.104], [8.895, 7.682, 9.142], [7.062, 1.917, 10.17], [7.664, 2.694, 12.731], [5.265, 9.647, 10.822], [9.529, 9.522, 11.665], [1.81, 10.594, 13.973], [8.03, 8.326, 7.937], [3.755, 3.775, 9.873], [1.516, 6.285, 6.519], [4.12, 9.852, 13.195], [0.788, 0.788, 15.002], [4.183, 9.732, 8.436], [8.696, 0.429, 11.616], [0.881, 2.665, 6.304], [4.234, 6.1, 6.381], [9.226, 8.741, 10.291], [0.73, 7.188, 16.029], [2.758, 8.874, 10.349], [2.703, 5.034, 10.091], [3.01, 3.944, 6.911], [10.464, 6.344, 7.06], [6.355, 4.455, 5.696], [4.367, 0.51, 7.474], [2.026, 3.187, 12.558], [0.894, 0.242, 9.447], [6.265, 6.292, 9.556], [2.219, 2.569, 7.222], [7.271, 3.165, 6.111], [0.468, 1.806, 9.332], [5.105, 7.453, 9.617], [9.401, 7.14, 6.054], [5.075, 1.674, 8.376], [3.75, 10.414, 18.784], [9.223, 10.438, 22.743], [3.577, 9.705, 15.75], [3.8, 2.268, 14.087], [5.723, 8.975, 21.35], [9.088, 6.361, 19.092], [2.223, 1.198, 21.163], [2.224, 3.723, 21.351], [7.473, 1.232, 23.119], [7.447, 9.058, 17.934], [0.436, 2.353, 19.551], [10.016, 5.238, 17.814], [7.472, 7.856, 21.639], [3.971, 6.483, 23.111], [2.334, 4.895, 15.104], [3.836, 3.71, 18.064], [2.223, 10.44, 22.744], [3.974, 9.29, 23.171], [9.221, 1.192, 21.16], [5.619, 0.962, 18.99], [7.462, 2.37, 19.367], [7.487, 5.058, 19.043], [0.431, 10.322, 18.891], [7.445, 7.629, 19.534], [7.307, 3.543, 17.501], [3.973, 1.232, 23.114], [2.223, 8.973, 21.352], [2.494, 7.926, 14.084], [5.724, 6.449, 21.158], [2.399, 6.526, 19.062], [3.973, 2.608, 21.644], [9.223, 3.718, 21.355], [5.723, 5.192, 22.74], [7.47, 4.042, 23.17], [3.971, 7.859, 21.641], [0.563, 3.708, 17.019], [7.472, 9.29, 23.166], [4.203, 8.753, 17.339], [3.932, 2.353, 19.573], [0.474, 4.039, 23.17], [7.683, 5.141, 16.359], [5.724, 10.441, 22.743], [9.224, 8.969, 21.352], [0.47, 6.48, 23.12], [9.222, 1.193, 18.986], [2.273, 8.24, 17.927], [9.226, 6.442, 21.159], [2.087, 1.046, 19.058], [2.217, 6.447, 21.161], [3.974, 4.042, 23.169], [7.461, 2.298, 15.482], [0.45, 8.741, 17.417], [0.472, 7.853, 21.645], [4.16, 7.632, 19.416], [5.752, 6.209, 19.026], [1.203, 2.371, 15.208], [0.474, 9.289, 23.171], [7.472, 6.483, 23.111], [5.539, 2.413, 17.583], [2.222, 5.191, 22.743], [7.472, 2.605, 21.645], [0.456, 7.341, 19.453], [4.013, 5.126, 19.476], [0.473, 2.604, 21.644], [5.723, 3.724, 21.349], [9.08, 7.766, 17.497], [6.043, 7.551, 17.424], [9.32, 2.652, 17.491], [5.726, 1.198, 21.162], [9.223, 5.19, 22.743], [0.471, 1.23, 23.115], [5.822, 10.105, 17.458], [3.892, 6.953, 16.242], [9.168, 3.118, 14.105], [8.28, 0.704, 15.612], [5.844, 2.807, 13.995], [3.418, 2.025, 12.325], [10.051, 4.385, 15.394], [8.709, 10.579, 17.224], [6.222, 0.726, 12.529], [2.422, 3.372, 14.347], [2.361, 6.666, 15.321], [5.432, 4.88, 17.416], [6.423, 8.564, 12.956], [0.761, 10.318, 16.273], [7.468, 10.35, 19.428], [9.338, 6.198, 15.879], [2.087, 4.932, 17.88], [2.767, 0.849, 11.256], [7.775, 7.149, 14.763], [5.936, 6.05, 15.709], [9.709, 1.074, 14.562]]}, "run_times": ["melt and quench of 2 cells with the learned potential PET-MAD, 64 runs (164 atoms): 2,060 to 5,225 s each on 4 vCPUs (AMD EPYC, Intel Xeon).", "r²SCAN relaxation, 128 runs (164 atoms): 98 to 963 s each on 16 vCPUs (AMD EPYC, Intel Xeon).", "HSE06 single point, 4 runs (164 atoms): 377 to 1,376 s each on 16 vCPUs (AMD EPYC, Intel Xeon)."]}